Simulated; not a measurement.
{"formula": "Na5US5", "space_group": "C2/m", "property": "band gap", "method": {"name": "HSE06, without phonons or spin–orbit coupling", "program": "dft", "known_error": "We have no test on such magnets, and in our tests on four magnetic dioxides of actinides HSE06 missed the measured gap by 0.3 eV on average."}, "notes": ["Whether the gap is direct is judged in the zone of the magnetic cell, which is twice as large as the crystal's primitive cell and folds its bands.", "Spin–orbit coupling, which is left out, splits a partly filled f shell, and may change this gap markedly.", "The remaining notes are on the crystal's structure and ground state.", "A partly filled 5f shell has several states in r²SCAN, and a calculation can end in one that is up to 0.1 eV per atom above the lowest, with another gap and another ranking of the magnetic orders.", "The ground state's moments on uranium are the spins alone, without the orbital moments that spin–orbit coupling brings. The real moments on uranium, and their order, may be quite different, or they may vanish.", "r²SCAN puts the filled 5f levels of uranium too high and the empty ones too low, so the real gap may be much wider than r²SCAN's.", "r²SCAN can choose the wrong magnetic order, or give one to a crystal that really has none."], "structure": {"cell": {"a": 13.132, "b": 5.465, "c": 7.865, "beta": 108.4}, "sites": [["Na", "2a", 0, 0, 0], ["Na", "4i", 0.3061, 0, 0.1747], ["Na", "4i", 0.3177, 0, 0.6403], ["U", "2c", 0, 0, 0.5], ["S", "2d", 0, 0.5, 0.5], ["S", "4i", 0.142, 0, 0.3324], ["S", "4i", 0.1525, 0, 0.8107]], "relaxed_in": "r²SCAN", "starting_structure": "a calculated one from the Open Quantum Materials Database"}, "values": {"band_gap_eV": 2.67, "gap_type": "direct", "least_direct_gap_eV": 2.67, "band_gap_with_spin_orbit_eV": null}, "ground_state": {"method": "r²SCAN", "program": "dft", "energy_above_hull_meV_per_atom": 11, "band_gap_eV": 1.4, "band_gap_with_spin_orbit_eV": 1.07, "magnetic_order": "antiferromagnetic"}, "notes_on_the_results": {"notes": ["HSE06 with spin–orbit coupling isn't set up here for magnets. The change that the coupling makes in r²SCAN would leave a gap of 2.35 eV, but what it does to this partly filled shell there needn't hold in HSE06."]}, "run_times": {"this_property": ["HSE06 single point with band energies, 2 runs (22 atoms, 18 k-points, bands at 6 k-points, spin-polarised): 4.8 to 7.0 min each on 32 vCPUs (AMD EPYC).", "PBEsol+U single point, 2 runs (22 atoms, 8 k-points, spin-polarised): 26 to 64 s each on 4 vCPUs (Intel Xeon).", "PBEsol+U single point (22 atoms, 8 k-points, spin-polarised): 46 s on 16 vCPUs (AMD EPYC).", "PBEsol+U search for the lowest filling of the orbitals (22 atoms, 8 k-points, spin-polarised, light settings): 1.9 min on 4 vCPUs (Intel Xeon).", "Together these used 6.7 vCPU-hours."]}}